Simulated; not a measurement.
{"formula": "CsTlBr4", "space_group": "P2_12_12_1", "property": "piezoelectric response", "method": {"name": "r²SCAN+rVV10, from the Berry phases and stresses of strained cells, the Born charges and the vibrations at Γ, at 0 K, with the response to a field in r²SCAN", "program": "dft", "known_error": "In our tests of r²SCAN on three crystals like wurtzite, d₃₃ was 2 to 20% from the measured one, and a soft crystal's coefficients, or those whose electrons' and atoms' parts largely cancel, can be much further off."}, "notes": ["The coefficients are the independent ones of one domain, in Voigt's notation, with x along a and y in the plane of a and b. e is for a held strain, and d for a free crystal. Both change sign in the inverted crystal.", "The values leave out spin–orbit coupling.", "The remaining notes are on the crystal's structure and ground state.", "The gap of a halide in r²SCAN+rVV10 is typically 25 to 35% too narrow, by our tests."], "caution": "Some of these results are doubtful; see the notes after them.", "values": {"largest_longitudinal_e_C_per_m2": 0.01, "largest_longitudinal_d_pC_per_N": 0.5, "largest_shear_d_pC_per_N": 3.9, "size_of_hydrostatic_d_pC_per_N": 0.0, "largest_longitudinal_g_mV_m_per_N": 7.3, "largest_thickness_coupling_k2_percent": 0.0, "largest_shear_thickness_coupling_k2_percent": 0.0, "largest_clamped_film_e31f_C_per_m2": 0.02, "largest_harvesting_figure_GPa": 0.01, "e_C_per_m2": {"e14": 0.02, "e25": 0.0, "e36": -0.01}, "d_pC_per_N": null, "elastic_constants_GPa": {"C11": 17.5, "C12": 9.9, "C13": 7.0, "C22": 20.2, "C23": 6.0, "C33": 22.4, "C44": 5.2, "C55": 4.7, "C66": 4.3}}, "structure": {"cell": {"a": 6.71, "b": 7.519, "c": 17.479}, "sites": [["Cs", "4a", 0.0909, 0.0413, 0.3674], ["Tl", "4a", 0.0826, 0.033, 0.6308], ["Br", "4a", 0.042, 0.0371, 0.1575], ["Br", "4a", 0.0815, 0.3022, 0.9574], ["Br", "4a", 0.0808, 0.6046, 0.7382], ["Br", "4a", 0.0891, 0.3263, 0.5507]], "relaxed_in": "r²SCAN+rVV10", "starting_structure": "a calculated one from the Materials Project"}, "ground_state": {"method": "r²SCAN+rVV10", "program": "dft", "energy_above_hull_meV_per_atom": 4, "magnetic_order": "none"}, "notes_on_the_results": {"notes": ["Strain coefficients, for a free crystal, as calculated but too unsure to count: d₁₄ = 3.9, d₂₅ = 0.6 and d₃₆ = −2.1 pC/N.", "The longitudinal e is largest in size along (x, y, z) = (0.58, 0.58, 0.58), at +0.01 C/m². Of that, +0.07 comes from the electrons with the atoms held, and −0.06 from the atoms' shifts, to which the vibration at 188 cm⁻¹ (73% Br and 27% Tl, by kinetic energy) gives −0.05.", "A plate's most nearly longitudinal thickness vibration has a coupling k² of under 0.1%, however the plate is cut. A shear thickness vibration's k² is under 0.1% in any cut.", "In a film that its substrate holds in the plane, the transverse coefficient e₃₁,f, which is the charge on its faces for a stretch in the plane, is up to 0.02 C/m² in size, with the film's normal along a. The harvesting figure e₃₁,f²/ε is under 0.1 GPa.", "The strain coefficients d are too unsure to count one by one, since together they would change by more than a quarter with C₁₁, C₂₂, … C₆₆ each 1 GPa stiffer and the vibrations stiffer by their likely error. Most of that change comes from the vibrations, the lowest of which is at 15 cm⁻¹. The largest longitudinal d is less sensitive, and is 0.5 pC/N in size, with the field along (x, y, z) = (0.58, 0.58, 0.58). A plate's largest voltage coefficient g is less sensitive, and is 7.3 mV m/N in size, with the field along (x, y, z) = (0.57, 0.57, 0.60). The largest shear coefficient is less sensitive, and is 3.9 pC/N in size, with the field along a. The crystal isn't polar, so an equal pressure on all sides gives no polarisation.", "No total e here reaches 0.1 C/m², and two programs' values can differ by 0.02 C/m², so e and the figures that follow from it are rough.", "The lowest vibration at Γ, at 15 cm⁻¹, is too near zero to tell whether the crystal would distort."]}, "run_times": {"this_property": ["r²SCAN+rVV10 finite-difference Γ-point phonons with their ground state (24 atoms, 18 k-points): 3.4 min on 16 vCPUs (AMD EPYC).", "r²SCAN DFPT permittivity and Born charges with their ground state (24 atoms, 18 k-points, further k-points of its own for the field's response): 30 s on 16 vCPUs (AMD EPYC).", "r²SCAN+rVV10 single point with Berry-phase polarisation, 7 runs (24 atoms, 32 k-points): 10 to 54 s each on 16 vCPUs, summing to 2.6 min.", "Together these used 1.7 vCPU-hours."]}}